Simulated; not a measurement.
{"formula": "Ba8Ni2Au", "space_group": "C2/m", "property": "orbital make-up of the electronic states", "method": {"name": "r²SCAN, with Löwdin's projections of the states", "program": "our DFT code", "known_error": "In our tests on 61 crystals, our DFT code and VASP agreed within 0.05 eV on a centre and 1 point on a share nine times in ten, but another choice of orbitals often changes a share by 10 to 60% of itself, and typically moves a centre by 0.1 eV, or by 0.3 for an early metal's d and 0.7 for a metal's p."}, "notes": ["Our DFT code projects the states on free atoms' orbitals, made orthogonal by Löwdin's method, and our own script averages over energy, so counts and shares are approximate.", "A shell's centre is the mean energy of the middle 80% of its filled states, over all its element's atoms, and its marks are the means around their 10% and 90% points. Its count includes its share of the bonds, so a formally empty shell has one too.", "Energies are from the Fermi level, and states are counted down to −12 eV, or −17 for Ba 5p. A shell may have gaps between its marks, so its centre is a mean and needn't be a level. Weight in a distant band can pull a mark far out, and the centre too.", "Densities of states are of both spins, and are converged to about 5%, except beside narrow peaks and in dips. Those at the Fermi level are averaged over about 0.1 eV, so beside a steep edge they take in its tail.", "The rest of the states lies in shells that aren't named, such as most elements' outer s, or in no orbital, as between the atoms. Most metals' empty p shells aren't projected on, so their neighbours' counts and shares take in part of that weight.", "The empty d shell of Ba is projected on for the shares, and not for the counts.", "The d shell of Ba is wide enough to take in part of the neighbours' states, so its weight at the Fermi level can be too high.", "These states are calculated without spin–orbit coupling, which would split Au 5d and Ba 5p."], "structure": {"cell": {"a": 14.281, "b": 11.018, "c": 6.801, "beta": 92.14}, "sites": [["Ba", "4i", 0.1795, 0, 0.7365], ["Ba", "4i", 0.3966, 0, 0.2549], ["Ba", "8j", 0.1101, 0.2271, 0.2372], ["Ni", "4i", 0.3887, 0, 0.7537], ["Au", "2a", 0, 0, 0]], "relaxed_in": "r²SCAN", "starting_structure": "a calculated one from the Alexandria database"}, "values": {"filled_shells": {"Ba 5p": {"electrons_per_atom": 6.0, "centre_eV": -14.46, "lower_mark_eV": -14.7, "upper_mark_eV": -14.2}, "Ni 3d": {"electrons_per_atom": 9.2, "centre_eV": -1.4, "lower_mark_eV": -1.6, "upper_mark_eV": -1.2}, "Au 5d": {"electrons_per_atom": 9.8, "centre_eV": -4.79, "lower_mark_eV": -4.9, "upper_mark_eV": -4.7}}, "states_at_the_fermi_level_per_eV_per_atom": 0.72, "mean_states_per_eV_per_atom_in_ranges_from_the_fermi_level": {"−1.5 to 0 eV": 1.6, "−0.3 to 0 eV": 0.72, "0 to 0.3 eV": 0.74, "0 to 1.5 eV": 1.58}, "shares_at_the_fermi_level_percent": {"Ba 5d": 72, "Ni 3d": 4, "the rest": 23}, "states_at_the_fermi_level_per_eV_per_atom_of_its_element": {"Ba 5d": 0.71, "Ni 3d": 0.17, "Au 5d": 0.037}}, "ground_state": {"method": "r²SCAN", "program": "our DFT code", "energy_above_hull_meV_per_atom": 88, "magnetic_order": "none"}, "notes_on_the_results": {"notes": ["Within 1.5 eV of the Fermi level the density of states, per eV and atom and averaged over about 0.1 eV, is highest (5.01) at −1.45 eV. It stays above half of that from −1.58 to −1.23 eV, which reaches beyond those 1.5 eV. Within 1.5 eV of the Fermi level it is lowest (0.61) at −0.35 eV."]}, "run_times": {"this_property": ["Our DFT code, r²SCAN single point with density of states, 2 runs (11 atoms, 96 k-points, 640-point k-mesh for the density of states): 67 to 74 s each on 16 vCPUs (AMD EPYC).", "Of these, the runs added for the analysis of the shells (methods run: r²SCAN) used 20 vCPU-minutes.", "Of these, the runs added for the analysis of the Fermi level (methods run: r²SCAN) used 18 vCPU-minutes.", "A calculation may also rest on runs that weren't added for it."]}}